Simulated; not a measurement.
{"formula": "Sc5Zr5Sb6", "space_group": "Amm2", "property": "Bader charges", "method": {"name": "r²SCAN, with Bader's analysis of the density", "program": "our DFT code", "known_error": "In our tests on over 100 crystals, our DFT code's and VASP's mean charges of an element differed by 0.01 e in the median, and by about 0.3 e at most, in perchlorates, where our DFT code's match a calculation with all the electrons."}, "notes": ["A Bader charge is not an oxidation state: in a salt it's usually smaller, and in an alloy it also counts how the atoms share the space.", "Our own script averages the atoms' charges, and gives any maximum of the density on a bond between two like atoms of a non-metal or metalloid to those atoms.", "Electrons between the atoms, as in an electride, count as an atom's unless the density has a maximum there.", "The values leave out spin–orbit coupling."], "structure": {"cell": {"a": 5.824, "b": 14.729, "c": 8.512}, "sites": [["Sc", "2a", 0, 0, 0], ["Sc", "4d", 0, 0.128, 0.3868], ["Sc", "4e", 0.5, 0.129, 0.1311], ["Zr", "2b", 0.5, 0, 0.5207], ["Zr", "8f", 0.2504, 0.1662, 0.7576], ["Sb", "2a", 0, 0, 0.641], ["Sb", "2b", 0.5, 0, 0.8797], ["Sb", "4d", 0, 0.1907, 0.0678], ["Sb", "4e", 0.5, 0.1919, 0.449]], "relaxed_in": "r²SCAN", "starting_structure": "a calculated one from the Alexandria database"}, "values": {"mean_charges_e": {"Sc": 1.37, "Zr": 0.94, "Sb": -1.92}, "mean_basin_volumes_Å3": {"Sc": 14.1, "Zr": 18.1, "Sb": 33.9}}, "ground_state": {"method": "r²SCAN", "program": "our DFT code", "energy_above_hull_meV_per_atom": 0, "magnetic_order": "none"}, "run_times": {"this_property": ["Our DFT code, r²SCAN single point with Bader charges (16 atoms, 252 k-points): 29 s on 16 vCPUs (AMD EPYC)."]}}